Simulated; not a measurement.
{"fragment": "H2O", "formula": "H2O", "covered_by": "acac*, 3 in the cell, or 1.8 a nm²", "abbreviations": {"acac": "acetylacetonate, C5H7O2"}, "face": "Ru(10-15)", "about": "Part of a network of reactions for the thermal atomic layer deposition of Ru on itself. The slab was cut from the crystal at rev-vdW-DF2's lattice (a = 2.711, c = 4.276 Å), and is 7.2 Å thick, with its lowest 50% of atoms held. It has narrow (0001) terraces, between steps of both close-packed sorts. In rev-vdW-DF2's tests of this slab with Cl, CO and an adatom, a finer k-mesh than the energies' moved an energy of adsorption by up to 0.01 eV (0.6%), a wider cell (where the site was the same) by 0.01 eV (0.6%), and more held layers by 0.13 eV (7.0%), where the percentages are of those energies' mean size.", "method": "Plane-wave PAW DFT in our DFT code. rev-vdW-DF2 made the structures and vibrations, from starts that learned potentials proposed, and r²SCAN+rVV10, optB88-vdW and RPBE are single points on those structures. optB88-vdW is close kin to rev-vdW-DF2, so their agreement shows little. RPBE has no dispersion, so it binds large fragments too weakly, to the slab and to each other. A star marks what is adsorbed. Energies are electronic, with no zero-point energy unless they say so. PET-MAD ran with D3 dispersion. The slab is Ru100, with its lowest 50 atoms held, in a cell of 1.69 nm² by 25 Å, with a dipole correction. Its k-mesh is 2×2 shifted for structures and 2×2 shifted for energies, which are extrapolated from a Gaussian smearing of 0.2 eV. Each energy had a search for lower electronic states. rev-vdW-DF2's also tested for a magnet, and the other methods have spin only where it found one. In a bond or a structure the slab's atoms are marked (s) and the layer's (l), and z is from the slab's highest atom under the layer alone. Atoms count as bonded within 1.22 times the sum of their covalent radii plus 0.1 Å, and hollows of different stacking aren't told apart. Wavenumbers are with the slab held still, so by the reduced mass the stretch of a bond to one of its atoms is too low, by up to about half where that atom is much the lighter. The layer is held still too, so the stretch of a heavy atom's bond to one of its light atoms can be several times too low. The layer's copies are spectators, and whatever the equation names is added to them. Every structure has that same count, which stay whole on the slab but are arranged anew, and its energy is taken against the layer alone, as its own search arranged it, which needn't be the lowest way. What is added can squeeze the spectators into the rest of a small cell, which can cost more than on a wide face at this coverage. Only a metal atom that is added, bare or in a complex, may bond to spectators, and not if one of its ligands is their like. Any other bond to one counts as another species, and so as another step. Whether such a layer would form, or last at a process's temperature, isn't tested here.", "the_layer_alone_in_rev-vdW-DF2": {"copies_by_their_bonds": {"C to 1 Ru (×2); O to 1 Ru; O to 2 Ru": 1, "O to 2 Ru (×2)": 1, "C to 1 Ru (×2); O to 1 Ru (×2)": 1}}, "known_errors": ["Against 9 binding energies of H, O and small molecules on Ru, Rh and Ir, derived from measurements, the mean absolute error was 0.33 eV (29% of the mean size) in rev-vdW-DF2, 0.49 (43%) in r²SCAN+rVV10, 0.33 (29%) in optB88-vdW and 0.29 (25%) in RPBE. In rev-vdW-DF2, all of them were too strong. RPBE's error is mostly that of NH₃ and two alkanes, which it binds too weakly or not at all. In rev-vdW-DF2, 7 differences between them of over 0.2 eV (0.61 on average) were 25% off, and 100% had the right sign. So rev-vdW-DF2 missed our pass mark (0.2 eV and 25%, with differences under 50% off and 85% right in sign). Trends between faces are barely tested. No measured case had a halogen, a precursor or a large ligand, or was on Mo or a compound.", "That check is of clean faces. Among spectators only two values were checked, water's binding among O on Ru and CO's barrier to burning among O on Rh (with 0.44 of a layer, against the measured 0.5), and the mean absolute error was 0.18 eV (20% of the mean size) in rev-vdW-DF2, 0.33 (37%) in r²SCAN+rVV10, 0.18 (21%) in optB88-vdW and 0.27 (30%) in RPBE. These are too few for a pass.", "A lower arrangement may exist. A fragment that is no step's reactant has seldom had such a start.", "Of 161 random states and tops on covered faces, a search twice as long from another seed found one lower by over 0.1 eV for 29 (18%), by 1.12 eV at most, and only a higher one for 25. It found one for 1 of the 2 that had none.", "In 14 random cases with no spin in the narrower cells, VASP's r²SCAN+rVV10 gave the saddles' heights over their two ends within 0.008 eV of this program's on average (1.0% of their mean size), and 0.04 eV at worst."], "search": "The learned potential PET-MAD relaxed 56 starts, and then 32 changes to the lowest. Another learned potential relaxed the lowest again. DFT relaxed 4 of the proposed structures.", "reaction": "H2O(g) → H2O*", "its_energy_eV": {"covered": {"rev-vdW-DF2": -1.18, "r²SCAN+rVV10": -1.35, "optB88-vdW": -1.21, "RPBE": -0.55, "range": "0.80 eV, 75% of their mean size (0.17 eV without RPBE)", "signs": "agree"}, "clean": {"rev-vdW-DF2": -0.84, "r²SCAN+rVV10": -1.0, "optB88-vdW": -0.83, "RPBE": -0.41}}, "rise_from_the_clean_face_eV": {"rev-vdW-DF2": -0.34, "r²SCAN+rVV10": -0.36, "optB88-vdW": -0.38, "RPBE": -0.14, "range": "0.24 eV, 79% of their mean size (0.04 eV without RPBE)", "signs": "agree"}, "in_rev-vdW-DF2": {"bonded": "O to 1 Ru", "bonded_on_the_clean_face": "O to 1 Ru", "bonds_to_the_slab_Å": {"O1–Ru(s)": [2.18]}, "own_bonds_Å": {"O1–H2": 0.98, "O1–H3": 1.03}, "bader_charge_e": 0.07, "bader_charges_e": {"O1": -1.14, "H2": 0.58, "H3": 0.62}, "work_function_eV": {"the_layer_alone": 4.04, "with_it": 4.08}, "wavenumbers_cm-1": "133 187 342 567 722 974 1612 2649 3553", "to_the_nearest_spectators_Å": ["H3–O(l) 1.59", "H2–O(l) 2.26", "O1–H(l) 4.91"], "structure_Å": "O1 0.00 0.00 1.87; H2 -0.27 0.89 2.18; H3 -0.87 -0.50 1.64; Ru(s) 1.00 0.27 -0.05; O(l) -2.20 -1.25 1.22; O(l) -0.65 3.09 1.88; H(l) 4.21 2.10 3.26"}, "notes": ["Some of the clean face's values are from a cell of another width."], "run_times": ["a search for a fragment's layers with the learned potential PET-MAD (240 atoms): 7,437 s on 16 vCPUs (AMD EPYC).", "anneals by molecular dynamics, and relaxations with a learned potential, and not DFT (142 atoms): 126 s on one shared H100.", "relaxations with a learned potential, and not DFT, 2 runs (142 to 145 atoms): 3 s each on one shared H100.", "rev-vdW-DF2 relaxation of a slab in our DFT code, 8 runs (142 to 145 atoms): 330 to 1,033 s each on 16 vCPUs (AMD EPYC, Intel Xeon).", "rev-vdW-DF2 single point on a slab in our DFT code, with a search for lower electronic states, 4 runs (142 to 145 atoms): 78 to 812 s each on 16 vCPUs (AMD EPYC).", "a search for a fragment's poses with the learned potential PET-MAD (103 atoms): 220 s on 16 vCPUs (Intel Xeon).", "a search for a fragment's poses among spectators with the learned potential PET-MAD (145 atoms): 1,245 s on 16 vCPUs (Intel Xeon).", "r²SCAN+rVV10 single point on a slab in our DFT code, with a search for lower electronic states, 2 runs (142 to 145 atoms): 1,121 to 1,462 s each on 16 vCPUs (Intel Xeon).", "optB88-vdW single point on a slab in our DFT code, with a search for lower electronic states, 2 runs (142 to 145 atoms): 102 to 242 s each on 16 vCPUs (AMD EPYC, Intel Xeon).", "RPBE single point on a slab in our DFT code, with a search for lower electronic states, 2 runs (142 to 145 atoms): 64 to 77 s each on 16 vCPUs (AMD EPYC, Intel Xeon).", "rev-vdW-DF2 force constants of an adsorbate by finite differences in our DFT code (145 atoms): 626 s on 16 vCPUs (AMD EPYC)."]}